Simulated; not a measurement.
{"formula": "C16H26FeSe2Si2", "space_group": "P-1", "property": "refractive index and optical absorption", "method": {"name": "r²SCAN+rVV10 by independent particles, moved to HSE06's gap, without excitons, local fields, phonons or spin–orbit coupling", "program": "dft"}, "notes": ["The onsets rest on HSE06's gap, which is too narrow in such crystals, and leave out excitons, which lower a real edge and so take back much of that error, or reverse it. In our two tests, that gap lay 0.3 and 0.4 eV above the measured edge of absorption.", "Coordinates of k are in the reciprocal axes of the conventional cell.", "The remaining notes are on the crystal's structure and ground state.", "In a crystal of molecules, the gap in r²SCAN+rVV10 was typically 35 to 45% narrower than by G₀W₀ in our tests."], "caution": "Some of these results are doubtful; see the notes after them.", "values": {"refractive_index_at_long_wavelengths": 1.72, "electronic_permittivity": 2.97, "refractive_index_at_589_nm": 1.75, "refractive_index_at_589_nm_by_polarisation": {"at 34° from a": 1.68, "at 50° from b": 1.74, "at 13° from c": 1.83}, "birefringence_at_long_wavelengths": 0.133, "birefringence_at_589_nm": 0.15, "abbe_number": 41, "onset_of_direct_absorption_at_1_per_μm_eV": 5.59, "onset_above_band_gap_eV": 0.68, "onset_of_direct_absorption_at_10_per_μm_eV": 6.24, "direct_absorption_at_589_nm_per_μm": 0, "efficiency_of_an_ideal_solar_cell_0.5_μm_thick_by_direct_absorption_percent": 0.0}, "structure": {"cell": {"a": 6.004, "b": 8.817, "c": 10.008, "alpha": 65.61, "beta": 80.97, "gamma": 80.18}, "sites": [["Fe", "1a", 0, 0, 0], ["Si", "2i", 0.2117, 0.6564, 0.6844], ["C", "2i", 0.0598, 0.8362, 0.2079], ["C", "2i", 0.0745, 0.8834, 0.8589], ["C", "2i", 0.0986, 0.3421, 0.3183], ["C", "2i", 0.1389, 0.0496, 0.7898], ["C", "2i", 0.1643, 0.1047, 0.0976], ["C", "2i", 0.2466, 0.9315, 0.1383], ["C", "2i", 0.3161, 0.8377, 0.522], ["C", "2i", 0.3678, 0.4502, 0.6945], ["H", "2i", 0.0665, 0.7016, 0.2474], ["H", "2i", 0.1283, 0.3577, 0.4169], ["H", "2i", 0.1674, 0.4422, 0.2203], ["H", "2i", 0.1937, 0.2238, 0.3211], ["H", "2i", 0.2625, 0.2095, 0.044], ["H", "2i", 0.2305, 0.9548, 0.5283], ["H", "2i", 0.3096, 0.0804, 0.7474], ["H", "2i", 0.2786, 0.8358, 0.4194], ["H", "2i", 0.3023, 0.3486, 0.7925], ["H", "2i", 0.3449, 0.4274, 0.5982], ["H", "2i", 0.419, 0.8814, 0.1166], ["H", "2i", 0.4503, 0.5556, 0.3012], ["H", "2i", 0.4984, 0.8389, 0.5179], ["Se", "2i", 0.275, 0.6799, 0.8963]], "relaxed_in": "r²SCAN+rVV10", "starting_structure": "a measured one from the Crystallography Open Database"}, "ground_state": {"method": "r²SCAN+rVV10", "program": "dft", "energy_above_hull_meV_per_atom": 130, "magnetic_order": "none"}, "notes_on_the_results": {"notes": ["The shift to HSE06's gap, of 1.73 eV, is probably set by d or f levels. It would then be false for the other transitions, and this spectrum far from the real one.", "Every transition is moved up by 1.73 eV, which makes the least direct gap 4.95 eV, as in HSE06. The band gap in HSE06 is 4.91 eV, and without phonons nothing is absorbed between the two.", "The transition across r²SCAN+rVV10's least direct gap, at the zone-boundary point k = (0.5, 0.5, 0.5), is forbidden or nearly so: its Kane energy 2|p|²/m is under 0.01 eV. The first transition at that point whose mean Kane energy is 1 eV or more lies 1.32 eV higher.", "Direct absorption that is under 1 per μm, but can still matter in a thick piece, begins at the least direct gap of 4.95 eV.", "Some polarisation reaches 1 per μm at 5.02 eV, but from 5.05 to 5.57 eV none does, and only at 5.61 eV do they all. The first polarisation lies at 20° from c and the last at 60° from b, 69° apart. In between, the strongest absorption falls back to 0.00 per μm, at 5.24 eV.", "Up to 12 eV, the mean ε₂, smoothed by 0.1 eV, has 6 peaks, of which the lowest in energy and the most prominent are 2.4 at 6.4 eV, 3.5 at 7.0 eV, 3.7 at 8.9 eV and 3.8 at 10.0 eV.", "A weaker band lies below the main absorption, and the onset at 1 per μm may be either's.", "If this gap lies between the filled and the empty d levels of Fe, HSE06 may overstate it, since in pyrite it sets such levels over 1 eV farther apart than GW does (Zhang and Jiang, 2021, Front. Chem. 9, 747972). The onsets would then be too high, and the index too low.", "The remaining notes are on the crystal's structure and ground state.", "Its volume ends 6% smaller than in the measured structure from which it began. The calculation leaves out thermal and zero-point expansion."], "on_the_method": {"known_error": "In our test on pyrite, in which so large a shift was set by d levels, this method put the edge of absorption over 1 eV too high."}}, "run_times": {"this_property": ["HSE06 single point with band energies (47 atoms, 12 k-points, bands at 8 k-points): 62 s on 16 vCPUs (Intel Xeon).", "r²SCAN+rVV10 single point with independent-particle optics (47 atoms, 45 k-points, 193 bands, k·p interpolation between the k-points): 27 s on 16 vCPUs (AMD EPYC).", "r²SCAN+rVV10 single point with independent-particle optics (47 atoms, 45 k-points, 1 k-point for the optics, 71 empty bands): 18 s on 16 vCPUs (AMD EPYC).", "Together these used 29 vCPU-minutes."]}}